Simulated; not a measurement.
{"formula": "La8IrAs3Te4", "space_group": "R-3m", "property": "relaxed structure and formation energy", "method": {"name": "r²SCAN+rVV10", "program": "dft", "known_error": "On compounds with a large volume per atom in our tests, it missed measured formation enthalpies by 0.06 eV per atom and volumes by 1.7% on average. Its competing phases and elements may have used any of our builds. Put on one zero, their energies agreed within 0.13 meV per atom in nine of ten, but about one magnetic run in fifty ended in another state."}, "notes": ["A learned potential took the relaxation's first steps, and DFT finished it. No distortion of lower symmetry was looked for, except any that an order of spins or orbitals brings, so the crystal may be unstable against one.", "The values with spin–orbit coupling rest on a further run, with no atom moved and the spins started along c. All the others leave it out.", "The hull is built from a list of measured and predicted phases of these elements, in the same method. Most of those were relaxed by a learned potential and then loosely by DFT, which in a few left the potential's cell as it was.", "In our tests the cohesive energies of 22 transition metals missed by 0.4 eV per atom on average, and a compound carries its elements' errors in proportion.", "The states at the Fermi level are averaged over about 0.1 eV.", "A label such as La1 counts that element's sites, in the structure's order.", "The formation energy is relative to double hcp La, fcc Ir, grey As and trigonal Te.", "Our list of phases has no other structure of this formula, so none was compared."], "caution": "Some of these results are doubtful; see the notes after them.", "values": {"formation_energy_eV_per_atom": -1.737, "energy_above_hull_meV_per_atom": 20, "cohesive_energy_eV_per_atom": 5.53, "band_gap_eV": 0.0, "states_at_fermi_level_per_eV_per_atom": 0.51, "unenhanced_sommerfeld_coefficient_mJ_per_K2_per_mol_of_atoms": 1.19, "density_g_per_cm3": 6.73, "volume_Å3_per_atom": 31.45, "magnetic_order": "ferromagnetic", "kind_of_order_is_decided_in_this_method": false, "net_moment_μB_per_formula_unit": 2.26, "formation_energy_with_spin_orbit_eV_per_atom": -1.733, "band_gap_with_spin_orbit_eV": 0.0, "states_at_fermi_level_with_spin_orbit_per_eV_per_atom": 0.53, "dimensions_of_bonding": 3, "is_polar": false, "nearest_neighbours_Å": {"La–Ir": 2.94, "La–As": 3.05, "La–Te": 3.27}, "neighbours": {"La1": "3 As at 3.05 Å and 3 Te at 3.27 Å [LaAs₃Te₃ octahedron, angles 85 to 93°]", "La2": "1 Ir at 2.94 Å, 2 As at 3.06 Å and 3 Te (2 at 3.27 and 1 at 3.38 Å)", "Ir": "6 La at 2.94 Å [octahedron]", "As": "6 La (2 at 3.05 and 4 at 3.06 Å)", "Te1": "6 La at 3.38 Å", "Te2": "6 La at 3.27 Å"}, "lowest_mixture_of_other_formulas": [{"formula": "La2AsTe", "space_group": "R-3m", "share_of_atoms": 0.75, "formation_energy_eV_per_atom": -1.906, "structure_is_from": "Alexandria"}, {"formula": "La6IrTe5", "space_group": "C2/m", "share_of_atoms": 0.15, "formation_energy_eV_per_atom": -1.688, "structure_is_by_analogy": true}, {"formula": "LaIr", "space_group": "P6_3/mmc", "share_of_atoms": 0.1, "formation_energy_eV_per_atom": -0.748, "structure_is_from": "Alexandria"}], "energy_above_that_mixture_meV_per_atom": 20}, "structure": {"cell": {"a": 8.846, "c": 22.279}, "sites": [["La", "6c", 0, 0, 0.2585], ["La", "18h", 0.1602, 0.8398, 0.0723], ["Ir", "3a", 0, 0, 0], ["As", "9e", 0.5, 0, 0], ["Te", "3b", 0, 0, 0.5], ["Te", "9d", 0.5, 0, 0.5]], "relaxed_in": "r²SCAN+rVV10", "before_relaxation": {"source": "a calculated one from the Alexandria database", "space_group": "R-3m", "cell": {"a": 8.856, "c": 22.319}, "sites": [["La", "6c", 0, 0, 0.2584], ["La", "18h", 0.1616, 0.8384, 0.0729], ["Ir", "3a", 0, 0, 0], ["As", "9e", 0.5, 0, 0], ["Te", "3b", 0, 0, 0.5], ["Te", "9d", 0.5, 0, 0.5]]}}, "notes_on_the_results": {"notes": ["Through its 3 As and 3 Te, La1 shares edges with 12 La, and corners with 6 La (La–As/Te–La 180°). Through its 2 As and 3 Te, La2 shares edges with 8 La, and corners with 9 La (La–As/Te–La 81 to 180°). That count leaves out Ir.", "The magnetic order is undecided, since a rougher run with opposed spins, which are slight within the atomic spheres, ended near or below parallel spins and wasn't followed up. DFT often gives a metal weak moments that the real one lacks, so this one's may not be real."]}, "run_times": {"relaxation_and_ground_state": ["The learned potential PET-MAD, first guess at the structure, which DFT may not use (16 atoms): 12 s on 4 vCPUs (Intel Xeon).", "r²SCAN+rVV10 single point, 2 runs (16 atoms): 16 s (4×4×4 k-mesh, light settings) and 27 s (25 k-points, spin-polarised) on 4 vCPUs (AMD EPYC).", "r²SCAN+rVV10 single point, 10 runs: from 12 s to 60 s (both of those: 16 atoms, 4×4×4 k-mesh, spin-polarised, light settings) on 16 vCPUs, summing to 4.6 min.", "r²SCAN+rVV10 relaxation, 2 runs (16 atoms, 108 k-points, 4 steps): 17 s and 32 s (spin-polarised) on 16 vCPUs (AMD EPYC).", "r²SCAN+rVV10 single point with band energies (16 atoms, 432 k-points, bands at 60 k-points, spin-polarised): 63 s on 16 vCPUs (AMD EPYC).", "r²SCAN+rVV10 single point with density of states (16 atoms, 50 k-points, 400-point k-mesh for the density of states, spin-polarised): 31 s on 16 vCPUs (AMD EPYC).", "r²SCAN+rVV10+SOC single point with density of states (16 atoms, 50 k-points, 400-point k-mesh for the density of states): 1.8 min on 16 vCPUs (AMD EPYC).", "Together these used 2.4 vCPU-hours."]}}